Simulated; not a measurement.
{"formula": "SrCaAu6", "space_group": "Pm-3", "property": "relaxed structure and formation energy", "method": {"name": "r²SCAN", "program": "our DFT code", "known_error": "On alloys and other crystals with few anions or none in our tests, it missed measured formation enthalpies by 0.05 eV per atom and volumes by 1.5% on average. Its competing phases and elements may have used any of our builds. Put on one zero, their energies agreed within 0.13 meV per atom in nine of ten, but about one magnetic run in fifty ended in another state."}, "notes": ["A learned potential took the relaxation's first steps, and DFT finished it. No distortion of lower symmetry was looked for, except any that an order of spins or orbitals brings, so the crystal may be unstable against one.", "The values with spin–orbit coupling rest on a further run, with no atom moved. All the others leave it out. In our tests on six compounds, our DFT code and VASP differed by 0.01 eV per atom on average in the coupling's effect on the formation energy.", "The hull is built from a list of measured and predicted phases of these elements, in the same method. Most of those were relaxed by a learned potential and then loosely by DFT, which in a few left the potential's cell as it was.", "In our tests the cohesive energies of 22 transition metals missed by 0.4 eV per atom on average, and a compound carries its elements' errors in proportion.", "The states at the Fermi level are averaged over about 0.1 eV.", "The formation energy is relative to fcc Sr (ferromagnetic in r²SCAN, unlike the real metal; the moments lower that metal by about 8 meV per Sr atom), fcc Ca and fcc Au.", "Our list of phases has no other structure of this formula, so none was compared."], "caution": "Some of these results are doubtful; see the notes after them.", "structure": {"cell": {"a": 5.544}, "sites": [["Sr", "1a", 0, 0, 0], ["Ca", "1b", 0.5, 0.5, 0.5], ["Au", "6f", 0.2526, 0, 0.5]], "relaxed_in": "r²SCAN", "before_relaxation": {"source": "a calculated one from the Alexandria database", "space_group": "Pm-3", "cell": {"a": 5.592}, "sites": [["Sr", "1a", 0, 0, 0], ["Ca", "1b", 0.5, 0.5, 0.5], ["Au", "6f", 0.2525, 0, 0.5]]}}, "values": {"formation_energy_eV_per_atom": -0.525, "energy_above_hull_meV_per_atom": 104, "cohesive_energy_eV_per_atom": 3.58, "band_gap_eV": 0.0, "states_at_fermi_level_per_eV_per_atom": 0.29, "unenhanced_sommerfeld_coefficient_mJ_per_K2_per_mol_of_atoms": 0.68, "density_g_per_cm3": 12.76, "volume_Å3_per_atom": 21.29, "magnetic_order": "none", "formation_energy_with_spin_orbit_eV_per_atom": -0.499, "band_gap_with_spin_orbit_eV": 0.0, "states_at_fermi_level_with_spin_orbit_per_eV_per_atom": 0.31, "dimensions_of_bonding": 3, "is_polar": false, "nearest_neighbours_Å": {"Au–Au": 2.74, "Ca–Au": 3.09, "Sr–Au": 3.11}, "neighbours": {"Sr": "12 Au at 3.11 Å [icosahedron]", "Ca": "12 Au at 3.09 Å [icosahedron]", "Au": "10 Au (1 at 2.74, 1 at 2.80 and 8 at 3.39 Å), 2 Ca at 3.09 Å and 2 Sr at 3.11 Å"}, "lowest_mixture_of_other_formulas": [{"formula": "Ca2Au7", "space_group": "Cmcm", "share_of_atoms": 0.562, "formation_energy_eV_per_atom": -0.571, "structure_is_by_analogy": true}, {"formula": "SrAu2", "space_group": "Imma", "share_of_atoms": 0.312, "formation_energy_eV_per_atom": -0.793, "structure_is_from": "the Materials Project"}, {"formula": "SrAu5", "space_group": "P6/mmm", "share_of_atoms": 0.125, "formation_energy_eV_per_atom": -0.482, "structure_is_from": "the Materials Project"}], "energy_above_that_mixture_meV_per_atom": 104}, "notes_on_the_results": {"notes": ["In a separate calculation of its elastic constants at 0 K, a strain lowered the structure's energy, so it came out mechanically unstable. These values are for it undistorted.", "No lower state came from starting with parallel spins."]}, "run_times": {"relaxation_and_ground_state": ["The learned potential PET-MAD, first guess at the structure, which DFT may not use (8 atoms): 11 s on 4 vCPUs (AMD EPYC).", "Our DFT code, r²SCAN single point, 5 runs (8 atoms): from 9 s (250 k-points, light settings) to 15 s (500 k-points) on 4 vCPUs (Intel Xeon), summing to 61 s.", "Our DFT code, r²SCAN relaxation (8 atoms, 250 k-points, 4 steps): 14 s on 4 vCPUs (Intel Xeon).", "Our DFT code, r²SCAN single point with band energies (8 atoms, 250 k-points, bands at 98 k-points): 26 s on 4 vCPUs (Intel Xeon).", "Our DFT code, r²SCAN single point with density of states (8 atoms, 108 k-points, 864-point k-mesh for the density of states): 19 s on 4 vCPUs (Intel Xeon).", "Our DFT code, r²SCAN+SOC single point with density of states (8 atoms, 108 k-points, 864-point k-mesh for the density of states): 10 s on 16 vCPUs (AMD EPYC).", "Together these used 11 vCPU-minutes."]}}